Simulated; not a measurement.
{"formula": "Ag3VS4", "space_group": "Pmn2_1", "property": "spin–orbit splittings at the band edges", "method": {"name": "r²SCAN with spin–orbit coupling", "program": "dft", "known_error": "In our tests on 11 semiconductors with no atom heavier than tellurium, r²SCAN's split-off energies were typically 5% under the measured ones (in Carrier and Wei, arXiv:cond-mat/0403409), while its gaps are usually too narrow, and its spin splittings have had only one test against measurement (Sakano et al., arXiv:1205.3005)."}, "notes": ["The bands, and so the gap, were made self-consistent with spin–orbit coupling, with no atom moved.", "Coordinates of k are in the reciprocal axes of the conventional cell.", "The remaining notes are on the crystal's structure and ground state.", "r²SCAN puts Cu's and Ag's filled d levels too high, so such a compound's gap is typically 0.6 to 1.1 eV too narrow, and can close."], "caution": "Some of these results are doubtful; see the notes after them.", "values": {"r²SCAN_gap_without_the_coupling_eV": 0.82, "r²SCAN_gap_with_the_coupling_eV": 0.81, "valence_top_at": "zone-boundary point k = (0, 0.5, 0)", "conduction_bottom_at": "near k = (0.29, 0, 0.48)", "valence_spin_splitting_meV": 0, "valence_spin_splitting_coefficient_α_eV_Å": 0.09, "conduction_spin_splitting_meV": 7}, "structure": {"cell": {"a": 7.736, "b": 6.824, "c": 6.692}, "sites": [["Ag", "2a", 0, 0.1507, 0], ["Ag", "4b", 0.2487, 0.3221, 0.4933], ["V", "2a", 0, 0.8218, 0.5137], ["S", "2a", 0, 0.1193, 0.626], ["S", "2a", 0, 0.8242, 0.1921], ["S", "4b", 0.2309, 0.6716, 0.6204]], "relaxed_in": "r²SCAN", "starting_structure": "a calculated one from the Alexandria database"}, "ground_state": {"method": "r²SCAN", "program": "dft", "energy_above_hull_meV_per_atom": 0, "magnetic_order": "none"}, "notes_on_the_results": {"notes": ["r²SCAN's gap with the coupling, 0.81 eV, is well under HSE06's with spin–orbit coupling, 1.39, which can make the spin splittings many times too large.", "Without the coupling, neither edge is a threefold level that lies clear of the other bands, so no split-off energy is given.", "Spins at the valence edge: the band's two branches lie within 1 meV of each other. Near the zone-boundary point k = (0, 0.5, 0) they part by 2αk, with a linear coefficient α of 0.09 eV Å along [1 0 0], under 0.05 along [0 1 0], and next to nothing at right angles to both. The spins circle round the point at right angles to k, in Rashba's pattern. Their component along any one axis makes up at most 81% of their squared length, with each direction of k weighted by its splitting squared. Rashba's pattern makes up 89% of the spins' squared length, with the same weights.", "Spins at the conduction edge: the band's two branches lie 6.6 meV apart. The edge lies 0.170 Å⁻¹ from the zone-boundary point k = (0.5, 0, 0.5), where time reversal makes them meet, and 13 meV lower than the band there. That is more than the splitting, so the edge has been moved by something else, and no linear coefficient describes it."]}, "run_times": {"this_property": ["r²SCAN+SOC single point with band energies (16 atoms, 48 k-points, with a search for the band edges over many further k-points): 1.8 min on 16 vCPUs (AMD EPYC)."]}}